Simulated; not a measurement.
{"formula": "Sc2BiAs", "space_group": "P6_3/mmc", "property": "Bader charges", "method": {"name": "r²SCAN, with Bader's analysis of the density", "program": "our DFT code", "known_error": "In our tests on over 100 crystals, our DFT code's and VASP's mean charges of an element differed by 0.01 e in the median, and by about 0.3 e at most, in perchlorates, where our DFT code's match a calculation with all the electrons."}, "notes": ["A Bader charge is not an oxidation state: in a salt it's usually smaller, and in an alloy it also counts how the atoms share the space.", "Our own script averages the atoms' charges, and gives any maximum of the density on a bond between two like atoms of a non-metal or metalloid to those atoms.", "Electrons between the atoms, as in an electride, count as an atom's unless the density has a maximum there.", "The values leave out spin–orbit coupling."], "values": {"mean_charges_e": {"Sc": 1.6, "Bi": -1.42, "As": -1.79}, "mean_basin_volumes_Å3": {"Sc": 11.9, "Bi": 38.7, "As": 32.4}}, "structure": {"cell": {"a": 4.032, "c": 13.493}, "sites": [["Sc", "4f", "1/3", "2/3", 0.6104], ["Bi", "2c", "1/3", "2/3", 0.25], ["As", "2a", 0, 0, 0]], "relaxed_in": "r²SCAN", "starting_structure": "a calculated one, made by putting other elements into a structure from the Materials Project or the Crystallography Open Database and relaxing it with the learned potential PET-OMat"}, "ground_state": {"method": "r²SCAN", "program": "our DFT code", "energy_above_hull_meV_per_atom": 17, "magnetic_order": "none"}, "run_times": {"this_property": ["Our DFT code, r²SCAN single point with Bader charges (8 atoms, 576 k-points): 16 s on 4 vCPUs (AMD EPYC)."]}}